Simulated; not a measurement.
{"formula": "CaPd2Sb", "space_group": "R-3m", "property": "Bader charges", "method": {"name": "r²SCAN, with Bader's analysis of the density", "program": "our DFT code", "known_error": "In our tests on over 100 crystals, our DFT code's and VASP's mean charges of an element differed by 0.01 e in the median, and by about 0.3 e at most, in perchlorates, where our DFT code's match a calculation with all the electrons."}, "notes": ["A Bader charge is not an oxidation state: in a salt it's usually smaller, and in an alloy it also counts how the atoms share the space.", "Our own script averages the atoms' charges, and gives any maximum of the density on a bond between two like atoms of a non-metal or metalloid to those atoms.", "Electrons between the atoms, as in an electride, count as an atom's unless the density has a maximum there.", "The values leave out spin–orbit coupling."], "caution": "The crystal's structure or ground state is in some doubt; see the notes after the results.", "structure": {"cell": {"a": 4.587, "c": 14.263}, "sites": [["Ca", "3a", 0, 0, 0], ["Pd", "6c", 0, 0, 0.2039], ["Sb", "3b", 0, 0, 0.5]], "relaxed_in": "r²SCAN", "starting_structure": "a calculated one from the Alexandria database"}, "values": {"mean_charges_e": {"Ca": 1.45, "Pd": -0.66, "Sb": -0.13}, "mean_basin_volumes_Å3": {"Ca": 14.2, "Pd": 22.7, "Sb": 27.0}}, "ground_state": {"method": "r²SCAN", "program": "our DFT code", "energy_above_hull_meV_per_atom": 63, "magnetic_order": "none"}, "notes_on_the_results": {"notes": ["The remaining notes are on the crystal's structure and ground state.", "The crystal lies 63 meV per atom above another structure of this formula, one from Alexandria in space group Pnma."]}, "run_times": {"this_property": ["Our DFT code, r²SCAN single point with Bader charges (4 atoms, 2,700 k-points): 38 s on 4 vCPUs (Intel Xeon)."]}}